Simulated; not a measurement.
{"formula": "Ba2AlCr2F11", "space_group": "P3_2", "property": "band gap", "method": {"name": "HSE06, without phonons or spin–orbit coupling", "program": "dft", "known_error": "In our tests on 44 magnetic insulators of 3d metals, HSE06 missed the measured gap, mostly an edge of absorption, by 0.7 eV on average, and was usually too wide."}, "notes": ["The least direct gap is taken within one spin.", "HSE06's band edges were sought on its k-mesh, at points where the ground state's bands lie at or near their edges, and where its own levels pointed to a narrower gap. So a place that symmetry doesn't fix is usually taken from those bands, and is only rough.", "Excitations within a partly filled d shell can absorb light far below this gap.", "Coordinates of k are in the reciprocal axes of the conventional cell.", "The remaining notes are on the crystal's structure and ground state.", "r²SCAN+U can choose the wrong magnetic order, or give one to a crystal that really has none."], "caution": "The crystal's structure or ground state is in some doubt; see the notes after the results.", "structure": {"cell": {"a": 7.38, "c": 14.278}, "sites": [["Ba", "3a", 0.0111, 0.1457, 0], ["Ba", "3a", 0.1573, 0.5071, 0.5338], ["Al", "3a", 0.4948, 0.1759, 0.1281], ["Cr", "3a", 0.0282, 0.6908, 0.1073], ["Cr", "3a", 0.4298, 0.1146, 0.6058], ["F", "3a", 0.0189, 0.6113, 0.2415], ["F", "3a", 0.0761, 0.4299, 0.8513], ["F", "3a", 0.1419, 0.0453, 0.8159], ["F", "3a", 0.1605, 0.3673, 0.3128], ["F", "3a", 0.1715, 0.5376, 0.0713], ["F", "3a", 0.2551, 0.2419, 0.6397], ["F", "3a", 0.2853, 0.2288, 0.1572], ["F", "3a", 0.3658, 0.0643, 0.0203], ["F", "3a", 0.4259, 0.2861, 0.4419], ["F", "3a", 0.556, 0.1952, 0.754], ["F", "3a", 0.6019, 0.2788, 0.245]], "relaxed_in": "r²SCAN+U (U = 1 eV on Cr)", "starting_structure": "a calculated one from the Materials Project"}, "values": {"band_gap_eV": 4.71, "gap_type": "between opposite spins", "valence_top_at": "M", "conduction_bottom_at": "near k = (0.33, 0.33, 0.13)", "least_direct_gap_eV": 4.79, "least_direct_gap_at": "near k = (0.28, 0.31, 0.11)", "sizes_of_the_largest_moments_within_atomic_spheres_μB": {"Cr": 3.09}}, "ground_state": {"method": "r²SCAN+U", "program": "dft", "energy_above_hull_meV_per_atom": 31, "band_gap_eV": 2.83, "magnetic_order": "ferrimagnetic"}, "notes_on_the_results": {"notes": ["The valence top is in the spin of the negative moments, and the conduction bottom in the other.", "At their nearest, the two edges' k-points lie 0.29 Å⁻¹ apart.", "The remaining notes are on the crystal's structure and ground state.", "The lowest calculated mixture of competing phases rests on the fitted energy of Cr, with which that metal's compounds are usually off by 0.1 eV for each of its atoms, and seldom by over 0.3. Alloys and other metal-rich compounds of Cr are left out in r²SCAN+U, and one of them might lower the mixture.", "Its opposed Cr moments are equal, as in an antiferromagnet, and it counts as ferrimagnetic only because no symmetry relates their sites."]}, "run_times": {"this_property": ["HSE06 single point with band energies (48 atoms, 12 k-points, bands at 4 k-points, spin-polarised): 2.4 min on 32 vCPUs (AMD EPYC)."]}}